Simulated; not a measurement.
{"formula": "SrCr3(BO3)4", "space_group": "R32", "property": "orbital make-up of the electronic states", "method": {"name": "r²SCAN+U (U = 1 eV on Cr), with Löwdin's projections of the states", "program": "our DFT code", "known_error": "In our tests on eleven compounds of Cr to Ni, VASP's U, which acts on other orbitals than our DFT code's, gave the d states 1 to 9 points more of the valence edge, in one made the lowest empty state another band's, and moved the d states' centre up by up to 0.4 eV and the anion's p down by up to 0.6 in the five where those were compared, while another choice of orbitals often changes a share by 10 to 60% of itself."}, "notes": ["Our DFT code projects the states on free atoms' orbitals, made orthogonal by Löwdin's method, and our own script averages over energy, so counts and shares are approximate.", "A shell's centre is the mean energy of the middle 80% of its filled states, over all its element's atoms, and its marks are the means around their 10% and 90% points. Its count includes its share of the bonds, so a formally empty shell has one too.", "What a shell has below the lowest energy that is counted, as in the 2s bands of N, O and F, is left out, so its count can be short.", "Energies are from the Fermi level, and states are counted down to −12 eV. A shell may have gaps between its marks, so its centre is a mean and needn't be a level. Weight in a distant band can pull a mark far out, and the centre too.", "The U lowers the filled states of the shell that it acts on and raises the empty ones, so these figures depend on its size.", "Densities of states are of both spins, and are converged to about 5%, except beside narrow peaks and in dips. Those at the Fermi level are averaged over about 0.1 eV, so beside a steep edge they take in its tail.", "The rest of the states lies in shells that aren't named, such as most elements' outer s, or in no orbital, as between the atoms. Most metals' empty p shells aren't projected on, so their neighbours' counts and shares take in part of that weight.", "The empty d shell of Sr is projected on for the shares, and not for the counts.", "The d shell of Sr is wide enough to take in part of the neighbours' states, so its weight at the Fermi level can be too high.", "The remaining notes are on the crystal's structure and ground state.", "r²SCAN+U can choose the wrong magnetic order, or give one to a crystal that really has none."], "caution": "The crystal's structure or ground state is in some doubt; see the notes after the results.", "values": {"filled_shells": {"Cr 3d": {"electrons_per_atom": 4.0, "centre_eV": -2.5, "lower_mark_eV": -6.2, "upper_mark_eV": -0.2}, "B 2p": {"electrons_per_atom": 1.0, "centre_eV": -5.24, "lower_mark_eV": -6.5, "upper_mark_eV": -2.5}, "O 2p": {"electrons_per_atom": 5.0, "centre_eV": -3.67, "lower_mark_eV": -6.8, "upper_mark_eV": -1.2}}, "states_at_the_fermi_level_per_eV_per_atom": 0.29, "mean_states_per_eV_per_atom_in_ranges_from_the_fermi_level": {"−1.5 to 0 eV": 0.45, "−0.3 to 0 eV": 0.53, "0 to 0.3 eV": 0.17, "0 to 1.5 eV": 0.033}, "shares_at_the_fermi_level_percent": {"Cr 3d": 49, "O 2p": 46, "B 2p": 1, "Sr 4d": 1, "the rest": 3}, "states_at_the_fermi_level_per_eV_per_atom_of_its_element": {"Sr 4d": 0.039, "Cr 3d": 0.96, "B 2p": 0.015, "O 2p": 0.22}}, "structure": {"cell": {"a": 9.523, "c": 7.535}, "sites": [["Sr", "3a", 0, 0, 0], ["Cr", "9d", 0.5546, 0, 0], ["B", "3b", 0, 0, 0.5], ["B", "9e", 0.4413, 0, 0.5], ["O", "9e", 0.5878, 0, 0.5], ["O", "9e", 0.8543, 0, 0.5], ["O", "18f", 0.0295, 0.2196, 0.1978]], "relaxed_in": "r²SCAN+U (U = 1 eV on Cr)", "starting_structure": "a calculated one from the Alexandria database"}, "ground_state": {"method": "r²SCAN+U", "program": "our DFT code", "energy_above_hull_meV_per_atom": 56, "magnetic_order": "ferromagnetic"}, "notes_on_the_results": {"notes": ["Within 1.5 eV of the Fermi level the density of states, per eV and atom and averaged over about 0.1 eV, is highest (0.62) at −0.20 eV. It stays above half of that from −0.68 to −0.03 eV. Within 1.5 eV of the Fermi level it is lowest (0.000) at the upper end of that range.", "The remaining notes are on the crystal's structure and ground state.", "The electrons with a U may settle in several states, and this is the lowest that a search found in this cell.", "The ground state's Fermi level lies about 0.3 eV below a gap of about 2.6 eV, with 1 hole between them for every 20 atoms. A functional without exact exchange, or a high symmetry, can spread out a carrier that the real crystal traps.", "The crystal comes out as a metal with its U, which suits insulators: a U favours moments, and an order of charges or orbitals that would open a gap can be missed."]}, "run_times": {"this_property": ["Our DFT code, r²SCAN+U single point with density of states, 2 runs (20 atoms, 7×7×7 k-mesh, 12×12×12 k-mesh for the density of states, spin-polarised): 2.1 min each on 16 vCPUs (AMD EPYC).", "Of these, the runs added for the analysis of the shells (methods run: r²SCAN+U) used 34 vCPU-minutes.", "Of these, the runs added for the analysis of the Fermi level (methods run: r²SCAN+U) used 33 vCPU-minutes.", "A calculation may also rest on runs that weren't added for it."]}}